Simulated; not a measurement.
{"formula": "BaSr2Ge3O9", "space_group": "P-1", "property": "orbital make-up of the electronic states", "method": {"name": "r²SCAN, with Löwdin's projections of the states", "program": "our DFT code", "known_error": "In our tests on 61 crystals, our DFT code and VASP agreed within 0.05 eV on a centre and 1 point on a share nine times in ten, but another choice of orbitals often changes a share by 10 to 60% of itself, and typically moves a centre by 0.1 eV, or by 0.3 for an early metal's d and 0.7 for a metal's p."}, "notes": ["Our DFT code projects the states on free atoms' orbitals, made orthogonal by Löwdin's method, and our own script averages over energy, so counts and shares are approximate.", "A shell's centre is the mean energy of the middle 80% of its filled states, over all its element's atoms, and its marks are the means around their 10% and 90% points. Its count includes its share of the bonds, so a formally empty shell has one too.", "What a shell has below the lowest energy that is counted, as in the 2s bands of N, O and F, is left out, so its count can be short.", "Energies are from the valence-band top, and states are counted down to −12 eV, or −17 for Ba 5p and Ge 4s. A shell may have gaps between its marks, so its centre is a mean and needn't be a level. Weight in a distant band can pull a mark far out, and the centre too.", "The shares of the highest filled and the lowest empty state are means over any states that are degenerate with them. Those within 0.3 eV can differ, since a flatter band nearby can outweigh that state.", "The empty d shells of Ba and Sr are projected on for the shares, and not for the counts.", "The d shells of Ba and Sr are wide enough to take in part of the neighbours' states, so their weight in the filled states can be too high.", "These states are calculated without spin–orbit coupling, which would split Ba 5p.", "The remaining notes are on the crystal's structure and ground state.", "The gap in r²SCAN is typically 20 to 30% too narrow, by our tests."], "caution": "Some of these results are doubtful; see the notes after them.", "structure": {"cell": {"a": 7.096, "b": 7.099, "c": 10.084, "alpha": 70.09, "beta": 82.9, "gamma": 76.97}, "sites": [["Ba", "2i", 0.0629, 0.1913, 0.1487], ["Sr", "2i", 0.2653, 0.7451, 0.4965], ["Sr", "2i", 0.433, 0.5642, 0.1699], ["Ge", "2i", 0.0951, 0.3472, 0.7849], ["Ge", "2i", 0.2284, 0.2225, 0.5169], ["Ge", "2i", 0.4412, 0.9821, 0.8024], ["O", "2i", 0.0323, 0.3049, 0.6322], ["O", "2i", 0.1002, 0.599, 0.1056], ["O", "2i", 0.1167, 0.1473, 0.4077], ["O", "2i", 0.2257, 0.0975, 0.884], ["O", "2i", 0.234, 0.5308, 0.7472], ["O", "2i", 0.3515, 0.9864, 0.6408], ["O", "2i", 0.3753, 0.3979, 0.4452], ["O", "2i", 0.3795, 0.8746, 0.239], ["O", "2i", 0.4765, 0.2624, 0.0906]], "relaxed_in": "r²SCAN", "starting_structure": "a calculated one from the Open Quantum Materials Database"}, "values": {"filled_shells": {"Ba 5p": {"electrons_per_atom": 5.9, "centre_eV": -10.39, "lower_mark_eV": -10.5, "upper_mark_eV": -9.8}, "Ge 4s": {"electrons_per_atom": 0.5, "centre_eV": -6.74, "lower_mark_eV": -7.5, "upper_mark_eV": -4.5}, "Ge 4p": {"electrons_per_atom": 1.0, "centre_eV": -3.62, "lower_mark_eV": -5.8, "upper_mark_eV": -1.7}, "O 2p": {"electrons_per_atom": 5.1, "centre_eV": -1.86, "lower_mark_eV": -5.0, "upper_mark_eV": -0.5}}, "shares_within_0.3_eV_of_the_valence_band_top_percent": {"O 2p": 95, "Ba 5d": 1, "Sr 4d": 1, "the rest": 2}, "shares_within_0.3_eV_of_the_conduction_band_bottom_percent": {"Ge 4s": 16, "O 2p": 15, "Ge 4p": 1, "Sr 4d": 1, "Ba 5d": 1, "the rest": 66}, "shares_of_the_highest_filled_state_percent": {"O 2p": 96, "Ba 5d": 1, "the rest": 2}, "shares_of_the_lowest_empty_state_percent": {"Ge 4s": 15, "O 2p": 12, "Ge 4p": 1, "Sr 4d": 1, "the rest": 71}}, "ground_state": {"method": "r²SCAN", "program": "our DFT code", "energy_above_hull_meV_per_atom": 0, "magnetic_order": "none"}, "notes_on_the_results": {"notes": ["The highest energy at which Ba 5p holds most of the states is −10.22 eV, and the next band begins 2.85 eV above that.", "The rest of the states lies in shells that aren't named, such as most elements' outer s, or in no orbital, as between the atoms. At the conduction-band bottom it is so large that the named shells are a poor description. Most metals' empty p shells aren't projected on, so their neighbours' counts and shares take in part of that weight."]}, "run_times": {"this_property": ["Our DFT code, r²SCAN single point with density of states, 2 runs (30 atoms, 48 k-points, 432-point k-mesh for the density of states): 2.0 to 2.4 min each on 16 vCPUs (AMD EPYC).", "Of these, the runs added for the analysis of the shells (methods run: r²SCAN) used 38 vCPU-minutes.", "Of these, the runs added for the analysis of the band edges (methods run: r²SCAN) used 32 vCPU-minutes.", "A calculation may also rest on runs that weren't added for it."]}}